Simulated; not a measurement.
{"formula": "HfVSi", "space_group": "P4/nmm", "property": "phonon-limited electrical resistivity", "method": {"name": "Harmonic phonons and their coupling to the electrons by linear response in r²SCAN, without spin–orbit coupling, and then the Boltzmann equation, whose result our own script scales to the converged plasma energy", "program": "dft", "known_error": "In our tests it gave 0.35 to 1.6 times the measured resistivities of 37 compounds, and typically 0.85 times."}, "notes": ["The mesh of phonons stands for a supercell 13 Å wide. The electrons' smearing of 0.4 eV, with which the phonons were calculated, can hide a weak charge-density wave. For the sums over the Fermi surface, the phonons and their coupling were interpolated onto a much denser mesh.", "The resistivity that is given without an axis is the inverse of the conductivity's mean over directions, the mean free path is a mean too, and the plasma energy a root mean square.", "In our tests on 20 superconductors, λ in r²SCAN was typically 1.5 times the value inferred from experiment."], "caution": "The crystal's structure or ground state is in some doubt; see the notes after the results.", "values": {"resistivity_300K_microohm_cm": 15, "resistivity_by_axis_300K_microohm_cm": {"a": 12, "c": 28}, "resistivity_rise_300K_percent_per_K": 0.4, "resistivity_77K_microohm_cm": 1.5, "resistivity_of_8nm_wire_along_best_of_three_axes_300K_microohm_cm": 30, "current_weighted_mean_free_path_300K_nm": 11, "drude_lifetime_300K_fs": 22, "electronic_thermal_conductivity_by_wiedemann_franz_300K_W_per_m_K": 48, "plasma_energy_eV": 3.9, "plasma_energy_by_axis_eV": {"a": 4.3, "c": 2.8}, "root_mean_square_fermi_speed_1e6_m_per_s": 0.49, "states_of_both_spins_at_fermi_level_per_eV_per_atom": 0.37, "electron_phonon_coupling_lambda": 0.19, "transport_electron_phonon_coupling": 0.21, "phonon_energy_below_which_half_of_the_transport_coupling_lies_meV": 28, "phonon_energy_below_which_half_of_the_resistivity_at_77K_lies_meV": 17}, "structure": {"origin_choice": 2, "cell": {"a": 3.645, "c": 7.151}, "sites": [["Hf", "2c", 0.25, 0.25, 0.3607], ["V", "2a", 0.75, 0.25, 0], ["Si", "2c", 0.25, 0.25, 0.753]], "relaxed_in": "r²SCAN", "starting_structure": "a calculated one from the Materials Project"}, "ground_state": {"method": "r²SCAN", "program": "dft", "energy_above_hull_meV_per_atom": 0, "magnetic_order": "none"}, "notes_on_the_results": {"notes": ["In μΩ cm, the resistivity is 1207 times the transport coupling, λ_tr, over the square of the plasma energy in eV, times 0.90 for how fully 300 K excites the phonons, and times 1.00 for the rest: the current favours the states that scatter least, and the bands change within kT of the Fermi level. The rise with temperature and the value at 77 K are by Ziman's formula, which at 77 K lay 10 to 80% above the full Boltzmann equation in our tests.", "The wire is a square one along a, the best of three directions at right angles, whose walls scatter every electron diffusely. Wires in other directions may differ: in our two tests on cubic metals, they gave up to 7% more in NiAl, and about twice as much in ReO₃.", "The mean free path isn't scaled to the converged plasma energy, and its convergence with the mesh for the Fermi surface wasn't checked. With an eighth of the points on the mesh for the Fermi surface, the resistivity comes out 4% higher, and changes by up to 5% along single directions, and the wire's differs by 3%. That is usually mostly the coarser mesh's own error, and no error bar. The full mesh's density of states is within 3% of the converged one. The phonons' own mesh wasn't refined. At q = (0, 0, 0.5), q = (0.5, 0, 0), q = (0.5, 0, 0.5) and q = (0.5, 0.5, 0) in the reciprocal axes of the cell that is given, where a distortion would double the primitive cell, the phonons are merely interpolated, so an instability there could be missed.", "The remaining notes are on the crystal's structure and ground state.", "Learned potentials relaxed some other structures of this formula and put them higher, and DFT didn't calculate them, so one may still be lower."]}, "run_times": {"this_property": ["r²SCAN single point, 2 runs (6 atoms): 8 s (100 k-points) and 20 s (968 k-points) on 4 vCPUs (AMD EPYC).", "r²SCAN relaxation (6 atoms, 384 k-points, 2 steps): 16 s on 4 vCPUs (AMD EPYC).", "r²SCAN DFPT electron–phonon coupling with its ground state, Boltzmann resistivity and Eliashberg equations (6 atoms, 486 k-points, 18-point q-mesh, 9,216-point fine k- and q-mesh): 23 min on 60 vCPUs (Intel Xeon).", "Together these used 23 vCPU-hours."]}}